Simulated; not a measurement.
{"formula": "VO2", "space_group": "Pnma", "property": "orbital make-up of the electronic states", "method": {"name": "r²SCAN+U (U = 1 eV on V), with Löwdin's projections of the states", "program": "our DFT code", "known_error": "In our tests on eleven compounds of Cr to Ni, VASP's U, which acts on other orbitals than our DFT code's, gave the d states 1 to 9 points more of the valence edge, in one made the lowest empty state another band's, and moved the d states' centre up by up to 0.4 eV and the anion's p down by up to 0.6 in the five where those were compared, while another choice of orbitals often changes a share by 10 to 60% of itself."}, "notes": ["Our DFT code projects the states on free atoms' orbitals, made orthogonal by Löwdin's method, and our own script averages over energy, so counts and shares are approximate.", "A shell's centre is the mean energy of the middle 80% of its filled states, over all its element's atoms, and its marks are the means around their 10% and 90% points. Its count includes its share of the bonds, so a formally empty shell has one too.", "What a shell has below the lowest energy that is counted, as in the 2s bands of N, O and F, is left out, so its count can be short.", "Energies are from the valence-band top, and states are counted down to −12 eV. A shell may have gaps between its marks, so its centre is a mean and needn't be a level. Weight in a distant band can pull a mark far out, and the centre too.", "The U lowers the filled states of the shell that it acts on and raises the empty ones, so these figures depend on its size.", "The shares of the highest filled and the lowest empty state are means over any states that are degenerate with them. Those within 0.3 eV can differ, since a flatter band nearby can outweigh that state.", "The rest of the states lies in shells that aren't named, such as most elements' outer s, or in no orbital, as between the atoms. Most metals' empty p shells aren't projected on, so their neighbours' counts and shares take in part of that weight.", "The remaining notes are on the crystal's structure and ground state.", "A crystal with this formula and space group has been made, but this one began from another, predicted structure, and needn't have the same arrangement of atoms.", "r²SCAN+U can choose the wrong magnetic order, or give one to a crystal that really has none.", "A U can give moments to a compound with one d electron that really has none, as it does the metal SrVO₃, and VO₂, whose ions really pair."], "caution": "The crystal's structure or ground state is in some doubt; see the notes after the results.", "values": {"filled_shells": {"V 3d": {"electrons_per_atom": 2.9, "centre_eV": -3.52, "lower_mark_eV": -6.0, "upper_mark_eV": -0.3}, "O 2p": {"electrons_per_atom": 4.8, "centre_eV": -3.89, "lower_mark_eV": -5.9, "upper_mark_eV": -2.0}}, "shares_within_0.3_eV_of_the_valence_band_top_percent": {"V 3d": 70, "O 2p": 28, "the rest": 2}, "shares_within_0.3_eV_of_the_conduction_band_bottom_percent": {"V 3d": 89, "O 2p": 10, "the rest": 1}, "shares_of_the_highest_filled_state_percent": {"V 3d": 64, "O 2p": 34, "the rest": 2}, "shares_of_the_lowest_empty_state_percent": {"V 3d": 97, "O 2p": 2}, "other_spins_edge_below_the_valence_band_top_eV": 1.48, "other_spins_edge_above_the_conduction_band_bottom_eV": 0.85, "top_and_bottom_have_opposite_spins": false}, "structure": {"cell": {"a": 8.593, "b": 3.021, "c": 10.179}, "sites": [["V", "4c", 0.0596, 0.25, 0.1133], ["V", "4c", 0.0811, 0.25, 0.6028], ["O", "4c", 0.0736, 0.25, 0.4289], ["O", "4c", 0.284, 0.25, 0.139], ["O", "4c", 0.3892, 0.25, 0.4849], ["O", "4c", 0.487, 0.25, 0.7234]], "relaxed_in": "r²SCAN+U (U = 1 eV on V)", "starting_structure": "a calculated one from the Alexandria database"}, "ground_state": {"method": "r²SCAN+U", "program": "our DFT code", "energy_above_hull_meV_per_atom": 75, "magnetic_order": "ferromagnetic"}, "notes_on_the_results": {"notes": ["The remaining notes are on the crystal's structure and ground state.", "The crystal lies 75 meV per atom above another structure of this formula, one from our own calculations in space group P2_1/c.", "Another structure of this formula, a measured one (COD 3000344) in space group P2_1/c, lies 66 meV per atom below the crystal.", "The electrons with a U may settle in several states, and this is the lowest that a search found in this cell."]}, "run_times": {"this_property": ["Our DFT code, r²SCAN+U single point with density of states (24 atoms, 120 k-points, 756-point k-mesh for the density of states, spin-polarised): 2.9 min on 16 vCPUs (Intel Xeon)."]}}